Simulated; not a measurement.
{"formula": "Cs3BiV2O8", "space_group": "P-3m1", "property": "electric field gradients and quadrupole couplings", "method": {"name": "r²SCAN", "program": "dft", "known_error": "In our tests on 74 crystals, 83 quadrupole couplings of various elements lay typically 10% from the measured ones, and within 25% four times in five, though small ones can be far off."}, "notes": ["The gradients are for atoms at rest. Vzz is the tensor's principal value of largest size. A coupling is the size of eQVzz/h, for the isotope's tabulated quadrupole moment Q (Stone, IAEA, INDC(NDS)-0833, 2021, and for Bi arXiv:2503.19488). A site's number counts its element's sites in the structure's order. The gradients are calculated with harder PAW data than usual, which can change the gradients at elements other than Bi by about a tenth.", "Spin–orbit coupling is left out, which can move the gradients at and beside Bi. In our tests it moved some heavy elements' by next to nothing, and Bi's in Bi₂Se₃ by over half.", "The remaining notes are on the crystal's structure and ground state.", "With spin–orbit coupling a gap in r²SCAN is usually too narrow, so it needn't be nearer the real one than the gap without."], "values": {"sites": {"Cs1": {"Vzz_1e21_V_per_m2": -3.87, "asymmetry": 0.0, "isotope": "133Cs", "quadrupole_coupling_size_MHz": 0.321, "highest_NQR_line_MHz": 0.069}, "Cs2": {"Vzz_1e21_V_per_m2": 3.43, "asymmetry": 0.0, "isotope": "133Cs", "quadrupole_coupling_size_MHz": 0.285, "highest_NQR_line_MHz": 0.061}, "Bi": {"Vzz_1e21_V_per_m2": 4.79, "asymmetry": 0.0, "Vzz_axis": "along c", "isotope": "209Bi", "quadrupole_coupling_size_MHz": 48.9, "highest_NQR_line_MHz": 8.14}, "V": {"Vzz_1e21_V_per_m2": -1.2, "asymmetry": 0.0, "isotope": "51V", "quadrupole_coupling_size_MHz": 1.51, "highest_NQR_line_MHz": 0.323}, "O1": {"Vzz_1e21_V_per_m2": 0.39, "asymmetry": 0.0, "isotope": "17O", "quadrupole_coupling_size_MHz": 0.24, "highest_NQR_line_MHz": 0.072}, "O2": {"Vzz_1e21_V_per_m2": 4.48, "asymmetry": 0.3, "isotope": "17O", "quadrupole_coupling_size_MHz": 2.77, "highest_NQR_line_MHz": 0.818}}}, "structure": {"cell": {"a": 6.184, "c": 8.299}, "sites": [["Cs", "1a", 0, 0, 0], ["Cs", "2d", "1/3", "2/3", 0.2815], ["Bi", "1b", 0, 0, 0.5], ["V", "2d", "1/3", "2/3", 0.7301], ["O", "2d", "1/3", "2/3", 0.9293], ["O", "6i", 0.1794, 0.8206, 0.6634]], "relaxed_in": "r²SCAN", "starting_structure": "a calculated one from the Alexandria database"}, "ground_state": {"method": "r²SCAN", "program": "dft", "energy_above_hull_meV_per_atom": 0, "magnetic_order": "none"}, "notes_on_the_results": {"notes": ["By Löwdin's projections, Bi's p orbital along the axis of Vzz holds 0.47 electrons, and the two across it 0.49 each on average. These counts move charge from anions to cations, so they compare only between sites with like neighbours, and to about 0.03 electron. In our tests an imbalance of under 0.2 electron followed the gradient poorly.", "The remaining notes are on the crystal's structure and ground state.", "Without spin–orbit coupling, a wide gap in r²SCAN of an oxide of Bi is typically within about 10% of the measured edge of absorption."]}, "run_times": {"this_property": ["r²SCAN single point with electric field gradients (14 atoms, 144 k-points, 800 eV cutoff): 39 s on 4 vCPUs (Intel Xeon).", "r²SCAN single point (14 atoms, 144 k-points): 22 s on 4 vCPUs (Intel Xeon).", "Together these used 4.1 vCPU-minutes."]}}